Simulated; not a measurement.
{"formula": "KGdBeF6", "space_group": "P2_1/m", "property": "electric field gradients and quadrupole couplings", "method": {"name": "r²SCAN", "program": "dft", "known_error": "In our tests on 74 crystals, none a known magnet or with a U, 83 quadrupole couplings lay typically 10% from the measured ones, but small ones can be far off, and in four salts with nearly degenerate d orbitals Fe's Mössbauer splittings were mostly 1.6 to 3 times too large."}, "notes": ["The gradients are for atoms at rest. Vzz is the tensor's principal value of largest size. A coupling is the size of eQVzz/h, for the isotope's tabulated quadrupole moment Q (Stone, IAEA, INDC(NDS)-0833, 2021). A site's number counts its element's sites in the structure's order.", "Spin–orbit coupling is left out, which can move the gradients at and beside Gd. In our tests it moved some heavy elements' by next to nothing, and Bi's in Bi₂Se₃ by over half.", "The gradient at Gd is less sure than the known error says: in our tests on three metals, Gd's was 0.4 to 1.6 times the measured one.", "The gradients are those of the magnetic state, whose order, uneven filling of the orbitals or slight distortion can give a site a gradient or an asymmetry that the structure's symmetry forbids. Where it makes a site's atoms differ, the largest is given. An NQR line leaves out the hyperfine field of that order, which would split it.", "The remaining notes are on the crystal's structure and ground state.", "The gap of a halide in r²SCAN is typically 25 to 35% too narrow, by our tests.", "r²SCAN can choose the wrong magnetic order, or give one to a crystal that really has none."], "caution": "The crystal's structure or ground state is in some doubt; see the notes after the results.", "values": {"sites": {"K": {"Vzz_1e21_V_per_m2": 0.75, "asymmetry": 0.78, "Vzz_axis": "at 74° to its shortest bond (to F)", "isotope": "39K", "quadrupole_coupling_size_MHz": 1.1, "highest_NQR_line_MHz": 0.602}, "Gd": {"Vzz_1e21_V_per_m2": 9.15, "asymmetry": 0.63, "isotope": "155Gd", "quadrupole_coupling_size_MHz": 281, "highest_NQR_line_MHz": 149}, "Be": {"Vzz_1e21_V_per_m2": -0.079, "asymmetry": 0.78, "isotope": "9Be", "quadrupole_coupling_size_MHz": 0.101, "highest_NQR_line_MHz": 0.056}, "F1": {"Vzz_1e21_V_per_m2": 7.25, "asymmetry": 0.37}, "F2": {"Vzz_1e21_V_per_m2": 6.4, "asymmetry": 0.18}, "F3": {"Vzz_1e21_V_per_m2": 7.21, "asymmetry": 0.28}, "F4": {"Vzz_1e21_V_per_m2": 2.05, "asymmetry": 0.19}}}, "structure": {"cell": {"a": 6.316, "b": 5.923, "c": 7.03, "beta": 112.61}, "sites": [["K", "2e", 0.0693, 0.25, 0.2082], ["Gd", "2e", 0.3849, 0.25, 0.8193], ["Be", "2e", 0.7644, 0.25, 0.5324], ["F", "2e", 0.5439, 0.25, 0.5739], ["F", "2e", 0.9792, 0.25, 0.7379], ["F", "4f", 0.2266, 0.5405, 0.5965], ["F", "4f", 0.3151, 0.5023, 0.0383]], "relaxed_in": "r²SCAN", "starting_structure": "a guess, made by putting other elements into another crystal's structure, and relaxing or resizing it with learned potentials"}, "ground_state": {"method": "r²SCAN", "program": "dft", "energy_above_hull_meV_per_atom": 0, "magnetic_order": "ferromagnetic", "kind_of_order_is_decided_in_this_method": false}, "notes_on_the_results": {"notes": ["The remaining notes are on the crystal's structure and ground state.", "The magnetic order is undecided, since the lowest states are too close to rank with confidence.", "The gap depends on the order: in r²SCAN and on the same k-points, another state, with opposed spins and no net moment, has a gap that is 0.09 eV wider."]}, "run_times": {"this_property": ["r²SCAN single point with electric field gradients (18 atoms, 160 k-points, spin-polarised): 61 s on 16 vCPUs (Intel Xeon)."]}}